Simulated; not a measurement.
{"formula": "ScHfRuIr", "space_group": "F-43m", "property": "plasma frequency and Fermi velocity", "method": {"name": "r²SCAN", "program": "The DFT code and BoltzTraP2 26.3.1", "known_error": "In our tests on 28 metals, its plasma frequencies missed the measured ones by 13% in the median and were mostly too high, most of all in the magnets Fe and FeSn, at 1.7 and 2.6 times the measured."}, "notes": ["BoltzTraP2 interpolated the bands from 12341 irreducible k-points. The sums over the Fermi surface are at 300 K, without spin–orbit coupling. The plasma frequency is Drude's, unscreened. All electrons are taken to have one mean free path λ, which isn't calculated. Correlations that make electrons heavier are left out."], "structure": {"cell": {"a": 6.445}, "sites": [["Sc", "4a", 0, 0, 0], ["Hf", "4b", 0.5, 0.5, 0.5], ["Ru", "4c", 0.25, 0.25, 0.25], ["Ir", "4d", 0.75, 0.75, 0.75]], "relaxed_in": "r²SCAN", "starting_structure": "a calculated one from the Alexandria database"}, "values": {"plasma_frequency_eV": 2.8, "rms_fermi_velocity_1e5_m_per_s": 4.88, "resistivity_times_mean_free_path_1e-16_ohm_m2": 34.2}, "ground_state": {"method": "r²SCAN", "program": "dft", "energy_above_hull_meV_per_atom": 0, "magnetic_order": "none"}, "notes_on_the_results": {"notes": ["On their own k-mesh, these sums have 0.21 states per eV and atom at the Fermi level."]}, "run_times": {"this_property": ["r²SCAN single point with band energies, 10 runs (4 atoms, 9×9×9 k-mesh): from 9 s (bands at 47 k-points) to 26 s (bands at 680 k-points) on 4 vCPUs (AMD EPYC), summing to 2.6 min.", "r²SCAN single point with band energies, 8 runs (4 atoms, 9×9×9 k-mesh): from 15 s (bands at 2,469 k-points) to 24 s (bands at 2,468 k-points) on 16 vCPUs (AMD EPYC), summing to 2.8 min.", "BoltzTraP2, band interpolation and Boltzmann transport, 5 runs (4 atoms, 4 bands): from 6 s (47 irreducible k-points) to 37 s (1,661 irreducible k-points) on 4 vCPUs (AMD EPYC), summing to 75 s.", "BoltzTraP2, band interpolation and Boltzmann transport, 2 runs (4 atoms, 4 bands): 3.9 min (4,495 irreducible k-points) and 28 min (12,341 irreducible k-points) on 32 vCPUs.", "Together these used 18 vCPU-hours."]}}